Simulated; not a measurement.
{"formula": "C12H12I2N2Zn", "space_group": "C2/c", "property": "band gap", "method": {"name": "HSE06, without phonons or spin–orbit coupling, but for the values that name the coupling", "program": "dft", "known_error": ""}, "notes": ["HSE06's band edges were sought on its k-mesh, at points where the ground state's bands lie at or near their edges, and where its own levels pointed to a narrower gap. So a place that symmetry doesn't fix is usually taken from those bands, and is only rough.", "The change that spin–orbit coupling makes to the gap is from HSE06 made self-consistent with it.", "Coordinates of k are in the reciprocal axes of the conventional cell."], "values": {"band_gap_eV": 3.32, "gap_type": "indirect, but nearly direct", "valence_top_at": "Γ", "conduction_bottom_at": "near k = (0.17, 0, 0.33)", "least_direct_gap_eV": 3.33, "least_direct_gap_at": "Γ", "band_gap_with_spin_orbit_eV": 3.11, "gap_type_with_spin_orbit": "direct, or nearly so", "least_direct_gap_with_spin_orbit_eV": 3.11}, "structure": {"cell": {"a": 12.77, "b": 8.18, "c": 13.849, "beta": 104.96}, "sites": [["N", "8f", 0.0498, 0.0878, 0.3472], ["H", "8f", 0.0463, 0.3212, 0.8218], ["H", "8f", 0.041, 0.334, 0.474], ["H", "8f", 0.1443, 0.299, 1.0012], ["H", "8f", 0.1685, 0.3415, 0.4485], ["H", "8f", 0.1571, 0.2686, 0.5664], ["H", "8f", 0.179, 0.0249, 0.08], ["Zn", "4e", 0, 0.2755, 0.25], ["C", "8f", 0.0291, 0.0601, 0.8035], ["C", "8f", 0.0622, 0.2028, 0.8572], ["C", "8f", 0.1019, 0.1018, 0.4442], ["C", "8f", 0.1186, 0.2702, 0.4865], ["C", "8f", 0.1174, 0.19, 0.9571], ["C", "8f", 0.1371, 0.0373, 0.0015], ["I", "8f", 0.1631, 0.4271, 0.2189]], "relaxed_in": "r²SCAN+rVV10", "starting_structure": "a measured one from the Crystallography Open Database"}, "ground_state": {"method": "r²SCAN+rVV10", "program": "dft", "energy_above_hull_meV_per_atom": 138, "band_gap_eV": 2.56, "band_gap_with_spin_orbit_eV": 2.39, "magnetic_order": "none"}, "notes_on_the_results": {"notes": ["At their nearest, the two edges' k-points lie 0.20 Å⁻¹ apart.", "The remaining notes are on the crystal's structure and ground state.", "Its volume ends 7% smaller than in the measured structure from which it began. The calculation leaves out thermal and zero-point expansion."]}, "run_times": {"this_property": ["HSE06 single point with band energies (58 atoms, 18 k-points, bands at 5 k-points): 63 s on 32 vCPUs (Intel Xeon).", "HSE06 single point with band energies (58 atoms, 9 k-points, bands at 3 k-points): 22 s on 16 vCPUs (AMD EPYC).", "HSE06+SOC single point with band energies (58 atoms, 9 k-points, bands at 3 k-points): 4.9 min on 32 vCPUs (Intel Xeon).", "Together these used 3.3 vCPU-hours."]}}